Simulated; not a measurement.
{"formula": "K2Li3F5", "space_group": "Amm2", "property": "refractive index and optical absorption", "method": {"name": "r²SCAN by independent particles, moved to HSE06's gap, without excitons, local fields, phonons or spin–orbit coupling", "program": "dft", "known_error": "In our tests on 54 crystals with direct gaps over 1.2 eV, it missed the refractive index measured below the gap by 3% on average, while Abbe numbers were about a quarter too high, and absorption near the edge was often only half the measured."}, "notes": ["The onsets rest on HSE06's gap, which is too narrow in such halides, and leave out excitons, which lower a real edge and so take back part of that error. In our tests on five, that gap lay from 1.5 eV under the measured edge of absorption to 0.3 above it.", "The remaining notes are on the crystal's structure and ground state.", "The gap of a halide in r²SCAN is typically 25 to 35% too narrow, by our tests."], "values": {"refractive_index_at_long_wavelengths": 1.37, "electronic_permittivity": 1.89, "refractive_index_at_589_nm": 1.38, "refractive_index_at_589_nm_by_polarisation": {"along a": 1.39, "along b": 1.38, "along c": 1.38}, "birefringence_at_long_wavelengths": 0.011, "birefringence_at_589_nm": 0.012, "abbe_number": 110, "onset_of_direct_absorption_at_1_per_μm_eV": 8.71, "onset_above_band_gap_eV": 0.09, "onset_of_direct_absorption_at_10_per_μm_eV": 9.36, "direct_absorption_at_589_nm_per_μm": 0, "efficiency_of_an_ideal_solar_cell_0.5_μm_thick_by_direct_absorption_percent": 0.0}, "structure": {"cell": {"a": 3.517, "b": 3.928, "c": 18.874}, "sites": [["K", "2a", 0, 0, 0], ["K", "2b", 0.5, 0, 0.3598], ["Li", "2a", 0, 0, 0.1582], ["Li", "2a", 0, 0, 0.7566], ["Li", "2b", 0.5, 0, 0.604], ["F", "2a", 0, 0, 0.2542], ["F", "2a", 0, 0, 0.6523], ["F", "2a", 0, 0, 0.858], ["F", "2b", 0.5, 0, 0.112], ["F", "2b", 0.5, 0, 0.5008]], "relaxed_in": "r²SCAN", "starting_structure": "a calculated one from the Alexandria database"}, "ground_state": {"method": "r²SCAN", "program": "dft", "energy_above_hull_meV_per_atom": 58, "magnetic_order": "none"}, "notes_on_the_results": {"notes": ["Every transition is moved up by 1.43 eV, which makes the least direct gap 8.62 eV, as in HSE06. That is also its band gap.", "The transition across r²SCAN's least direct gap, at Γ, is weak: its Kane energy 2|p|²/m is 0.88 eV, as a mean over polarisations (0.00 along a, 2.7 along b and 0.00 along c). The first transition at that point whose mean Kane energy is 1 eV or more lies 0.19 eV higher.", "Some polarisation reaches 1 per μm at 8.63 eV, and at 8.80 eV all of them do, a spread of 0.17 eV. By axis, it is first reached at 8.80 eV along a, 8.63 eV along b and 8.79 eV along c.", "Up to 16 eV, the mean ε₂, smoothed by 0.1 eV, has peaks of 1.2 at 12.8 eV and 1.6 at 13.8 eV."]}, "run_times": {"this_property": ["HSE06 single point with band energies (10 atoms, 50 k-points, bands at 5 k-points): 8 s on 16 vCPUs (Intel Xeon).", "r²SCAN single point with independent-particle optics (10 atoms, 120 k-points, 60-point k-mesh for the optics, 65 bands, k·p interpolation between the k-points): 26 s on 4 vCPUs (Intel Xeon).", "r²SCAN single point with independent-particle optics (10 atoms, 120 k-points, 1 k-point for the optics, 23 empty bands): 13 s on 4 vCPUs (Intel Xeon).", "Together these used 4.7 vCPU-minutes."]}}